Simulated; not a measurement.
{"material": "amorphous SiO₂/largely crystalline HfO₂ with an oxide layer of 75% P and 25% Ga", "family": "dipole layers between amorphous silica and largely crystalline hafnia", "design": {"dopant": "P", "codopant": "Ga", "share": 25}, "added_cations_1e14_per_cm2": {"Ga": 1.81, "P": 5.44}, "method": "Learned potentials made this structure. NEP89 quenched the two films, and PET-MAD relaxed them, and then, with every mass set to 25 u, melted the middle of the stack at 5000 K, held it at 3200 K for 4.5 ps, cooled it to 1400 K in 9 ps and then to 100 K, and relaxed it. r²SCAN at 500 eV (PAW, Γ point, dipole correction) then relaxed it for up to 12 steps, towards 0.12 eV/Å. Atoms tagged 0 stayed where the potentials put them, and those tagged 2 moved as one body. The undoped stacks' and crystalline oxides' values were calculated beforehand in the DFT code, with the same PAW files. A threshold shift is the vacuum step of a blank, which is the same stack with a layer of HfO₂, less this stack's. In trials with P alone, no chain of bonds joined the silica to the hafnia in 3 of 16 cells. The shift of such a cell is that of two separate faces with the oxide between them, and not of a bonded gate stack.", "check_against_measurements": "This method missed its check: for six elements, differences between mean shifts were 0.32 V off, where 0.25 was allowed and predicting no change gives 0.44. That supports a large change's direction, and not its size. The other quantities are unchecked. No measured shift was compared for Ga. No measured shift was compared for P.", "limits": "There is no silicon channel, gate metal or fixed charge, and the layer was put at the interface by hand. The potentials have no explicit long-range electrostatics. PET-MAD's energies favour large dipoles more than r²SCAN's do, so it probably exaggerates differences between layers. The slab's free faces can set its gap. The melt's height is fixed by an assumed volume for each oxide, which the added thickness mostly repeats.", "note": "This is one small glass. Its step scatters from glass to glass by 0.6 to 1.2 V, depending on the layer, so only the mean of many is a prediction. A state's shares are as the DFT code divides it among the atoms, and another division would give other shares.", "zero_of_the_shifts": "The blank only adds HfO₂ to HfO₂, which should shift nothing, yet its vacuum step lies 0.26 ± 0.05 V from that of the stack with no layer, for an unknown cause. So the zero of these shifts is unsure by about that much, and those from the blank were mostly more negative than the measured ones.", "threshold_shift_of_all_cells_V": {"mean": -0.287, "standard_error": 0.1, "cells": 124, "mean_from_the_stack_with_no_layer": -0.021}, "r2SCAN": {"vacuum_step_hafnia_less_silica_eV": -2.048, "slab_gap_eV": 4.008, "highest_filled_state_shares": {"O": 0.95, "Si": 0.0, "Hf": 0.0, "P": 0.04, "Ga": 0.0}, "lowest_empty_state_shares": {"O": 0.39, "Si": 0.0, "Hf": 0.61, "P": 0.0, "Ga": 0.0}, "threshold_shift_V": 0.431, "largest_force_left_eV_per_angstrom": 0.096, "dopants": {"Ga": {"effective_coordination_number": 3.96, "oxygen_bond_angstrom": 1.835, "share_of_its_oxygens_on_Si": 0.12, "share_of_its_oxygens_on_Hf": 0.12}, "P": {"effective_coordination_number": 3.94, "oxygen_bond_angstrom": 1.539, "share_of_its_oxygens_on_Si": 0.13, "share_of_its_oxygens_on_Hf": 0.52}}, "Si_O_Si_bridges": 46, "oxygens_on_one_Si": 4, "O_O_bonds": 0}, "structure_from_the_learned_potentials": {"cell_angstrom": [10.5, 10.5, 30.0], "elements": "O O O O Si O Si O O O O O Si O O Si Si Si O Si Si O O O Si O Si O O Si O O O Si O O O O O Si Si O O Si O O O O O Si Si O O O O O O Si Si O Si O O O Si Si O O Si O O Si O O Hf Hf O O O O O O O O O Hf Hf O Hf O Hf Hf Hf Hf O O Hf O Hf O O O O O O O O Hf Hf O Hf Hf Hf O O O Hf O O O O O O Hf O Hf O O O O O O Hf Hf O O O Hf O O O O Hf Hf P O O O P O O O Ga O O P O O O O P Ga O O O P P O O O", "tags": "10110000110111101011100100001110110111110001000101110100000011100101001011211212112221121211122221221211121222221122222121121111121221211112221211111111111111111111111111", "positions_angstrom": [[1.644, 5.943, 9.674], [8.443, 6.073, 7.86], [6.431, 4.88, 12.537], [4.934, 9.911, 11.634], [9.724, 2.888, 8.341], [2.887, 0.908, 8.046], [4.263, 3.494, 7.014], [10.034, 6.24, 5.85], [0.634, 9.411, 10.182], [0.478, 9.049, 16.397], [4.219, 4.968, 6.347], [9.699, 6.703, 10.206], [3.663, 1.733, 9.225], [3.828, 7.842, 10.328], [0.916, 6.001, 12.13], [7.697, 0.242, 5.871], [1.86, 2.096, 11.789], [8.454, 5.959, 6.227], [6.831, 1.425, 11.186], [1.75, 5.061, 11.074], [5.708, 6.118, 13.274], [3.634, 6.554, 8.209], [2.22, 6.694, 6.044], [9.115, 0.367, 11.564], [1.938, 1.7, 6.959], [7.77, 4.581, 5.637], [6.352, 8.117, 6.131], [4.83, 7.526, 5.986], [7.767, 5.007, 10.222], [5.875, 0.266, 10.597], [8.51, 3.18, 11.941], [3.028, 2.708, 6.258], [8.91, 8.795, 8.926], [8.987, 5.574, 9.287], [8.655, 2.882, 7.154], [9.068, 2.025, 9.585], [5.676, 7.407, 12.274], [4.116, 6.063, 13.805], [3.022, 1.778, 10.692], [8.429, 1.765, 11.073], [7.491, 9.409, 8.514], [9.236, 10.458, 5.428], [0.541, 7.594, 7.945], [10.478, 9.961, 11.627], [6.641, 9.567, 5.399], [3.904, 3.24, 8.606], [10.012, 4.357, 8.976], [6.784, 9.641, 9.919], [6.643, 8.289, 7.714], [3.206, 6.441, 9.748], [7.905, 4.705, 11.822], [1.058, 0.675, 11.937], [7.672, 0.173, 7.505], [10.125, 8.412, 12.208], [0.144, 10.117, 7.712], [0.609, 8.67, 5.544], [5.844, 3.1, 6.843], [0.024, 8.908, 8.793], [0.727, 7.261, 6.345], [7.322, 1.73, 5.319], [10.034, 6.832, 11.804], [1.252, 3.518, 11.137], [3.42, 5.343, 11.022], [1.306, 0.767, 5.787], [0.179, 10.134, 6.082], [4.464, 8.367, 11.711], [0.671, 2.4, 7.76], [8.841, 5.896, 12.479], [3.73, 6.478, 6.611], [7.495, 7.1, 5.585], [5.046, 0.944, 9.404], [7.357, 3.101, 6.225], [7.674, 4.334, 19.39], [2.292, 2.221, 20.336], [7.47, 7.151, 24.253], [0.874, 3.678, 20.521], [1.72, 0.495, 15.526], [8.617, 1.902, 24.681], [5.24, 3.472, 18.981], [8.944, 3.653, 22.868], [7.536, 1.759, 20.494], [10.261, 9.008, 20.917], [3.367, 5.398, 24.678], [0.97, 3.649, 22.675], [0.931, 8.901, 24.633], [1.041, 0.267, 20.514], [9.079, 8.651, 19.252], [8.619, 8.9, 24.681], [6.485, 3.424, 20.628], [6.218, 3.654, 22.668], [3.744, 8.878, 19.413], [3.87, 1.696, 19.221], [1.236, 7.0, 20.471], [7.47, 3.652, 24.254], [3.373, 8.905, 24.677], [6.177, 8.903, 24.622], [4.809, 8.904, 23.148], [8.23, 10.092, 17.965], [10.061, 8.902, 23.159], [3.372, 1.902, 24.677], [2.666, 7.005, 18.866], [3.689, 3.652, 22.86], [5.565, 5.368, 17.03], [2.29, 8.73, 20.797], [2.56, 0.075, 19.161], [3.693, 7.152, 22.868], [8.501, 2.159, 17.828], [4.809, 1.904, 23.147], [7.473, 0.15, 24.254], [0.928, 1.903, 24.636], [10.06, 1.903, 23.16], [2.222, 3.65, 24.258], [6.42, 0.184, 20.623], [0.297, 7.657, 18.713], [8.942, 7.155, 22.863], [6.172, 5.402, 24.625], [2.222, 7.152, 24.258], [6.219, 7.15, 22.666], [0.972, 7.154, 22.674], [5.349, 5.379, 20.933], [3.692, 0.154, 22.861], [2.458, 5.183, 20.497], [3.938, 1.648, 17.223], [2.227, 0.151, 24.259], [5.122, 0.027, 19.088], [6.485, 7.278, 20.552], [6.487, 6.234, 14.718], [10.391, 1.936, 21.067], [4.981, 1.849, 21.02], [0.925, 5.406, 24.626], [5.108, 7.209, 19.128], [8.615, 5.404, 24.677], [4.806, 5.401, 23.15], [4.066, 5.416, 19.228], [6.176, 1.904, 24.621], [5.073, 8.869, 21.056], [10.398, 5.447, 21.016], [7.126, 3.812, 17.611], [7.597, 9.096, 20.634], [8.945, 0.152, 22.868], [0.971, 0.151, 22.678], [6.22, 0.151, 22.668], [1.704, 7.6, 17.078], [10.056, 5.405, 23.153], [9.178, 0.805, 17.783], [6.516, 7.727, 16.696], [5.67, 0.12, 16.144], [9.86, 0.778, 16.371], [1.587, 4.232, 17.292], [4.622, 8.333, 14.711], [3.514, 8.691, 17.282], [1.561, 3.271, 16.112], [5.084, 8.923, 16.374], [10.264, 0.451, 18.849], [3.187, 8.168, 12.781], [6.596, 6.252, 16.28], [0.651, 3.805, 18.446], [8.03, 7.03, 19.365], [3.017, 4.271, 17.882], [10.232, 10.131, 14.174], [3.49, 7.481, 14.146], [2.424, 2.087, 14.944], [6.145, 2.525, 16.371], [1.209, 5.649, 16.825], [2.253, 2.586, 13.247], [0.347, 10.309, 15.492], [5.019, 1.517, 16.139], [4.269, 1.82, 14.845], [7.89, 5.467, 16.601], [2.302, 7.347, 15.039]]}, "structure_after_r2SCAN": {"cell_angstrom": [10.5, 10.5, 30.0], "elements": "O O O O Si O Si O O O O O Si O O Si Si Si O Si Si O O O Si O Si O O Si O O O Si O O O O O Si Si O O Si O O O O O Si Si O O O O O O Si Si O Si O O O Si Si O O Si O O Si O O Hf Hf O O O O O O O O O Hf Hf O Hf O Hf Hf Hf Hf O O Hf O Hf O O O O O O O O Hf Hf O Hf Hf Hf O O O Hf O O O O O O Hf O Hf O O O O O O Hf Hf O O O Hf O O O O Hf Hf P O O O P O O O Ga O O P O O O O P Ga O O O P P O O O", "tags": "10110000110111101011100100001110110111110001000101110100000011100101001011211212112221121211122221221211121222221122222121121111121221211112221211111111111111111111111111", "positions_angstrom": [[1.703, 5.902, 9.703], [8.443, 6.073, 7.86], [6.541, 4.879, 12.573], [5.001, 9.944, 11.621], [9.724, 2.888, 8.341], [2.887, 0.908, 8.046], [4.263, 3.494, 7.014], [10.034, 6.24, 5.85], [0.68, 9.435, 10.156], [1.182, 9.293, 16.794], [4.219, 4.968, 6.347], [9.766, 6.717, 10.206], [3.687, 1.728, 9.207], [3.895, 7.845, 10.317], [0.998, 6.057, 12.149], [7.697, 0.242, 5.871], [1.992, 2.077, 11.854], [8.454, 5.959, 6.227], [6.894, 1.446, 11.184], [1.841, 5.076, 11.138], [5.932, 6.193, 13.272], [3.634, 6.554, 8.209], [2.22, 6.694, 6.044], [9.188, 0.388, 11.595], [1.938, 1.7, 6.959], [7.77, 4.581, 5.637], [6.352, 8.117, 6.131], [4.83, 7.526, 5.986], [7.806, 5.046, 10.24], [5.922, 0.31, 10.584], [8.599, 3.193, 11.933], [3.028, 2.708, 6.258], [8.914, 8.8, 8.944], [9.019, 5.598, 9.286], [8.655, 2.882, 7.154], [9.107, 2.007, 9.583], [5.838, 7.416, 12.187], [4.395, 6.214, 13.935], [3.049, 1.755, 10.668], [8.492, 1.775, 11.078], [7.491, 9.409, 8.514], [9.236, 10.458, 5.428], [0.541, 7.594, 7.945], [10.559, 9.988, 11.593], [6.641, 9.567, 5.399], [3.904, 3.24, 8.606], [10.012, 4.357, 8.976], [6.802, 9.658, 9.92], [6.643, 8.289, 7.714], [3.256, 6.438, 9.759], [7.998, 4.716, 11.825], [1.116, 0.696, 11.97], [7.672, 0.173, 7.505], [10.195, 8.457, 12.208], [0.144, 10.117, 7.712], [0.609, 8.67, 5.544], [5.844, 3.1, 6.843], [0.024, 8.908, 8.793], [0.727, 7.261, 6.345], [7.322, 1.73, 5.319], [10.11, 6.865, 11.804], [1.361, 3.535, 11.309], [3.502, 5.373, 11.06], [1.306, 0.767, 5.787], [0.179, 10.134, 6.082], [4.604, 8.379, 11.659], [0.671, 2.4, 7.76], [8.93, 5.912, 12.477], [3.73, 6.478, 6.611], [7.495, 7.1, 5.585], [5.092, 0.978, 9.386], [7.357, 3.101, 6.225], [8.578, 4.649, 19.264], [3.281, 2.474, 20.408], [8.497, 7.457, 24.248], [1.889, 3.956, 20.539], [2.466, 0.55, 15.592], [9.645, 2.207, 24.676], [6.271, 3.674, 18.907], [9.971, 3.959, 22.863], [8.541, 2.056, 20.5], [11.255, 9.347, 20.915], [4.394, 5.704, 24.673], [1.997, 3.954, 22.67], [1.958, 9.207, 24.628], [2.001, 0.587, 20.507], [10.065, 8.952, 19.267], [9.646, 9.205, 24.676], [7.5, 3.711, 20.597], [7.245, 3.959, 22.663], [4.712, 9.196, 19.387], [4.806, 2.024, 19.181], [2.278, 7.237, 20.531], [8.497, 3.957, 24.249], [4.4, 9.211, 24.672], [7.204, 9.209, 24.617], [5.836, 9.209, 23.143], [9.061, 10.413, 18.094], [11.088, 9.208, 23.154], [4.399, 2.208, 24.672], [3.659, 7.246, 18.896], [4.716, 3.957, 22.855], [6.163, 5.66, 17.086], [3.305, 9.004, 20.785], [3.498, 0.381, 19.154], [4.721, 7.458, 22.863], [9.304, 2.442, 17.801], [5.836, 2.209, 23.142], [8.5, 0.456, 24.249], [1.955, 2.209, 24.631], [11.088, 2.208, 23.155], [3.25, 3.956, 24.253], [7.407, 0.481, 20.591], [1.228, 7.775, 18.852], [9.969, 7.46, 22.858], [7.2, 5.708, 24.62], [3.25, 7.457, 24.254], [7.247, 7.456, 22.661], [1.999, 7.46, 22.669], [6.33, 5.66, 20.878], [4.72, 0.46, 22.856], [3.466, 5.443, 20.513], [4.806, 1.812, 17.178], [3.254, 0.457, 24.254], [6.067, 0.353, 19.082], [7.452, 7.592, 20.525], [6.821, 6.349, 14.649], [11.371, 2.244, 21.079], [5.983, 2.171, 20.996], [1.952, 5.712, 24.621], [6.081, 7.526, 19.106], [9.642, 5.71, 24.672], [5.833, 5.707, 23.145], [5.065, 5.702, 19.176], [7.204, 2.21, 24.616], [6.069, 9.188, 21.041], [11.405, 5.725, 21.04], [7.922, 4.031, 17.542], [8.594, 9.386, 20.655], [9.972, 0.457, 22.863], [1.998, 0.456, 22.674], [7.247, 0.457, 22.663], [2.532, 7.8, 17.223], [11.084, 5.711, 23.148], [10.014, 1.103, 17.832], [7.13, 7.966, 16.479], [6.405, 0.349, 15.879], [10.646, 1.015, 16.401], [2.548, 4.335, 17.392], [5.02, 8.551, 14.595], [4.308, 8.952, 17.271], [2.473, 3.415, 16.187], [5.737, 9.191, 16.159], [11.14, 0.807, 18.865], [3.399, 8.222, 12.806], [7.131, 6.47, 16.174], [1.53, 3.964, 18.49], [8.978, 7.358, 19.319], [3.941, 4.242, 18.093], [10.932, 9.97, 14.432], [3.838, 7.678, 14.185], [3.094, 2.157, 14.947], [6.932, 2.761, 16.225], [2.328, 5.789, 16.961], [2.59, 2.464, 13.272], [1.079, 10.385, 15.674], [5.789, 1.764, 16.007], [4.946, 2.117, 14.775], [8.446, 5.703, 16.409], [2.705, 7.66, 15.149]]}, "run_times": ["melt and quench of 2 cells with the learned potential PET-MAD, 64 runs (170 atoms): 2,056 to 5,456 s each on 4 vCPUs (AMD EPYC, Intel Xeon).", "r²SCAN relaxation, 127 runs (170 atoms): 117 to 1,226 s each on 16 vCPUs (AMD EPYC, Intel Xeon).", "HSE06 single point, 4 runs (170 atoms): 515 to 1,251 s each on 16 vCPUs (AMD EPYC, Intel Xeon)."]}